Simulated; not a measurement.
{"formula": "ZrMoZn4", "space_group": "F-43m", "property": "Bader charges", "method": {"name": "r²SCAN, with Bader's analysis of the density", "program": "our DFT code", "known_error": "In our tests on over 100 crystals, our DFT code's and VASP's mean charges of an element differed by 0.01 e in the median, and by about 0.3 e at most, in perchlorates, where our DFT code's match a calculation with all the electrons."}, "notes": ["A Bader charge is not an oxidation state: in a salt it's usually smaller, and in an alloy it also counts how the atoms share the space.", "Our own script averages the atoms' charges, and gives any maximum of the density on a bond between two like atoms of a non-metal or metalloid to those atoms.", "Electrons between the atoms, as in an electride, count as an atom's unless the density has a maximum there."], "structure": {"cell": {"a": 7.103}, "sites": [["Zr", "4a", 0, 0, 0], ["Mo", "4c", 0.25, 0.25, 0.25], ["Zn", "16e", 0.6242, 0.6242, 0.6242]], "relaxed_in": "r²SCAN", "starting_structure": "a calculated one from the Alexandria database"}, "values": {"mean_charges_e": {"Zr": 1.41, "Mo": -0.12, "Zn": -0.32}, "mean_basin_volumes_Å3": {"Zr": 14.4, "Mo": 19.4, "Zn": 13.9}}, "ground_state": {"method": "r²SCAN", "program": "our DFT code", "energy_above_hull_meV_per_atom": 6, "magnetic_order": "none"}, "run_times": {"this_property": ["Our DFT code, r²SCAN single point with Bader charges (6 atoms, 1,024 k-points): 17 s on 4 vCPUs (AMD EPYC)."]}}